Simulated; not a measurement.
{"formula": "ZnGeSb2", "space_group": "I-42d", "property": "surface energy and band edges", "of": {"face": "(0 0 1)", "terminations": ["ZnGe, with 2 Sb at 1.51 Å beneath it as cut", "2 Sb, with ZnGe at 1.51 Å beneath it as cut"]}, "method": {"name": "r²SCAN+rVV10 on a slab", "program": "dft"}, "notes": ["The cut breaks 5.4 Ge–Sb (2.65 Å) and 5.4 Zn–Sb (2.62 Å) bonds per nm², for the two new faces together.", "The slab's two sides differ, so its energy and stress are their means, and any pair of numbers is in the order of the terminations.", "The slab is bare and stoichiometric. A learned potential (PET-OMat) chose its cut.", "The values leave out spin–orbit coupling.", "The remaining notes are on the crystal's structure and ground state.", "With spin–orbit coupling a gap in r²SCAN+rVV10 is usually too narrow, so it needn't be nearer the real one than the gap without."], "caution": "Some of these results are doubtful; see the notes after them.", "values": {"mean_surface_energy_J_per_m2": null, "ionisation_energy_eV": null, "electron_affinity_eV": null}, "structure": {"cell": {"a": 6.089, "c": 12.104}, "sites": [["Zn", "4a", 0, 0, 0], ["Ge", "4b", 0, 0, 0.5], ["Sb", "8d", 0.2455, 0.25, 0.125]], "relaxed_in": "r²SCAN+rVV10", "starting_structure": "a calculated one, made by putting other elements into a structure from the Materials Project or the Crystallography Open Database and relaxing it with the learned potential PET-OMat", "slab": {"atoms": 64, "thickness_A": 24.2, "surface_cell": {"a": 8.61, "b": 8.61, "gamma": 90.0}}}, "ground_state": {"method": "r²SCAN+rVV10", "program": "dft", "energy_above_hull_meV_per_atom": 15, "magnetic_order": "none"}, "notes_on_the_results": {"notes": ["As cut, the slab seems to have an electric field inside, from a polar cut or from charge that passes between its sides, and it wasn't relaxed. Another termination of this face needn't have one. Such a field tilts a slab's levels, and makes its energy depend on its thickness. So its figures are unreliable, and none is given as a value.", "The remaining notes are on the crystal's structure and ground state.", "In r²SCAN+rVV10, a gap as narrow as this crystal's is often half the real one, or less."], "on_the_method": {"known_error": "None applies, since it gives no value."}}, "run_times": {"this_property": ["The learned potential PET-OMat, first guess at the structure, which DFT may not use (8 atoms): 10 s on 4 vCPUs (AMD EPYC).", "The learned potential PET-OMat, screening and relaxations of candidate slabs, 3 runs (at most 128 atoms): from 28 s (1 face) to 4.7 min (13 faces) on 16 vCPUs (AMD EPYC), summing to 6.8 min.", "r²SCAN+rVV10 single point, 26 runs: from 14 s (16 atoms, 96 k-points) to 5.1 min (32 atoms, 72 k-points, cell with vacuum) on 16 vCPUs, summing to 33 min.", "r²SCAN+rVV10 single point, 4 runs: from 15 s (8 atoms, 128 k-points) to 50 s (16 atoms, 105 k-points) on 4 vCPUs (AMD EPYC), summing to 2.2 min.", "r²SCAN+rVV10 relaxation in a fixed cell, 11 runs (cell with vacuum): from 27 s (24 atoms, 9 k-points, 6 steps) to 1.9 min (48 atoms, 8 k-points, 13 steps) on 16 vCPUs (AMD EPYC), summing to 13 min.", "HSE06 single point with band energies, 2 runs (8 atoms, 75 k-points): 26 s (bands at 4 k-points) and 29 s (bands at 3 k-points) on 16 vCPUs (AMD EPYC).", "r²SCAN+rVV10 single point with band energies (8 atoms, 75 k-points, bands at 1 k-point): 8 s on 4 vCPUs (AMD EPYC).", "r²SCAN+rVV10 single point with band energies, 4 runs (cell with vacuum): from 68 s (40 atoms, 16 k-points, bands at 20 k-points) to 2.9 min (64 atoms, 12 k-points, bands at 17 k-points) on 16 vCPUs (AMD EPYC), summing to 9.1 min.", "HSE06 single point, 5 runs (cell with vacuum): from 80 s (24 atoms, 9 k-points) to 4.5 min (48 atoms, 6 k-points) on 16 vCPUs (AMD EPYC), summing to 16 min.", "Together these used 21 vCPU-hours.", "These runs were for 6 cuts of its faces together."]}}